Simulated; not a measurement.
{"formula": "Bi2MgTiO6", "space_group": "P4mm", "property": "orbital make-up of the electronic states", "method": {"name": "r²SCAN, with Löwdin's projections of the states", "program": "our DFT code", "known_error": "In our tests on 61 crystals, our DFT code and VASP agreed within 0.05 eV on a centre and 1 point on a share nine times in ten, but another choice of orbitals often changes a share by 10 to 60% of itself, and typically moves a centre by 0.1 eV, or by 0.3 for an early metal's d and 0.7 for a metal's p."}, "notes": ["Our DFT code projects the states on free atoms' orbitals, made orthogonal by Löwdin's method, and our own script averages over energy, so counts and shares are approximate.", "A shell's centre is the mean energy of the middle 80% of its filled states, over all its element's atoms, and its marks are the means around their 10% and 90% points. Its count includes its share of the bonds, so a formally empty shell has one too.", "What a shell has below the lowest energy that is counted, as in the 2s bands of N, O and F, is left out, so its count can be short.", "Energies are from the valence-band top, and states are counted down to −12 eV, or −17 for Bi 6s. A shell may have gaps between its marks, so its centre is a mean and needn't be a level. Weight in a distant band can pull a mark far out, and the centre too.", "The shares of the highest filled and the lowest empty state are means over any states that are degenerate with them. Those within 0.3 eV can differ, since a flatter band nearby can outweigh that state.", "The rest of the states lies in shells that aren't named, such as most elements' outer s, or in no orbital, as between the atoms. Most metals' empty p shells aren't projected on, so their neighbours' counts and shares take in part of that weight.", "These states are calculated without spin–orbit coupling, which would split Bi 6p.", "The remaining notes are on the crystal's structure and ground state.", "The gap in r²SCAN is typically 20 to 30% too narrow, by our tests.", "With spin–orbit coupling a gap in r²SCAN is usually too narrow, so it needn't be nearer the real one than the gap without."], "values": {"filled_shells": {"Bi 6s": {"electrons_per_atom": 1.8, "centre_eV": -9.04, "lower_mark_eV": -10.4, "upper_mark_eV": -2.3}, "Bi 6p": {"electrons_per_atom": 1.3, "centre_eV": -4.14, "lower_mark_eV": -5.5, "upper_mark_eV": -1.8}, "Ti 3d": {"electrons_per_atom": 2.0, "centre_eV": -4.02, "lower_mark_eV": -5.5, "upper_mark_eV": -2.3}, "O 2p": {"electrons_per_atom": 5.0, "centre_eV": -3.08, "lower_mark_eV": -5.4, "upper_mark_eV": -0.9}}, "shares_within_0.3_eV_of_the_valence_band_top_percent": {"O 2p": 85, "Bi 6s": 10, "Bi 6p": 2, "Ti 3d": 1, "the rest": 2}, "shares_within_0.3_eV_of_the_conduction_band_bottom_percent": {"Bi 6p": 70, "O 2p": 8, "Ti 3d": 2, "Bi 6s": 2, "the rest": 18}, "shares_of_the_highest_filled_state_percent": {"O 2p": 85, "Bi 6s": 12, "Bi 6p": 1, "the rest": 2}, "shares_of_the_lowest_empty_state_percent": {"Bi 6p": 72, "O 2p": 6, "Ti 3d": 2, "Bi 6s": 2, "the rest": 18}}, "structure": {"cell": {"a": 5.28, "c": 4.769}, "sites": [["Bi", "2c", 0.5, 0, 0], ["Mg", "1a", 0, 0, 0.4279], ["Ti", "1b", 0.5, 0.5, 0.4216], ["O", "1a", 0, 0, 0.8353], ["O", "1b", 0.5, 0.5, 0.7924], ["O", "4d", 0.2574, 0.2574, 0.2838]], "relaxed_in": "r²SCAN", "starting_structure": "a calculated one from the Alexandria database"}, "ground_state": {"method": "r²SCAN", "program": "our DFT code", "energy_above_hull_meV_per_atom": 63, "magnetic_order": "none"}, "notes_on_the_results": {"notes": ["The remaining notes are on the crystal's structure and ground state.", "Another structure of this formula, one from the Materials Project in space group R3, lies 49 meV per atom below the crystal."]}, "run_times": {"this_property": ["Our DFT code, r²SCAN single point with density of states (10 atoms, 150 k-points, 1,452-point k-mesh for the density of states): 17 s on 16 vCPUs (Intel Xeon)."]}}